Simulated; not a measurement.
{"formula": "MgMnPt2", "space_group": "Cmmm", "property": "relaxed structure and formation energy", "method": {"name": "r²SCAN", "program": "our DFT code", "known_error": "On magnetic metals in our tests, it missed measured formation enthalpies by 0.08 eV per atom and volumes by 2% on average. Its competing phases and elements may have used any of our builds. Put on one zero, their energies agreed within 0.13 meV per atom in nine of ten, but about one magnetic run in fifty ended in another state."}, "notes": ["A learned potential took the relaxation's first steps, and DFT finished it. No distortion of lower symmetry was looked for, except any that an order of spins or orbitals brings, so the crystal may be unstable against one.", "The values with spin–orbit coupling rest on a further run, with no atom moved and the spins started along c. All the others leave it out. In our tests on six compounds, our DFT code and VASP differed by 0.01 eV per atom on average in the coupling's effect on the formation energy.", "The hull is built from a list of measured and predicted phases of these elements, in the same method. Most of those were relaxed by a learned potential and then loosely by DFT, which in a few left the potential's cell as it was.", "In our tests the cohesive energies of 22 transition metals missed by 0.4 eV per atom on average, and a compound carries its elements' errors in proportion.", "The states at the Fermi level are averaged over about 0.1 eV.", "The formation energy is relative to hcp Mg, antiferromagnetic δ-Mn (lower in r²SCAN than its usual form) and fcc Pt.", "r²SCAN can give a metal moments that are too large, or that the real one lacks, and can choose the wrong order."], "values": {"formation_energy_eV_per_atom": -0.816, "energy_above_hull_meV_per_atom": 20, "cohesive_energy_eV_per_atom": 4.89, "band_gap_eV": 0.0, "states_at_fermi_level_per_eV_per_atom": 0.26, "unenhanced_sommerfeld_coefficient_mJ_per_K2_per_mol_of_atoms": 0.6, "density_g_per_cm3": 12.9, "volume_Å3_per_atom": 15.11, "magnetic_order": "antiferromagnetic", "kind_of_order_is_decided_in_this_method": true, "net_moment_μB_per_formula_unit": 0.0, "formation_energy_with_spin_orbit_eV_per_atom": -0.784, "band_gap_with_spin_orbit_eV": 0.0, "states_at_fermi_level_with_spin_orbit_per_eV_per_atom": 0.25, "dimensions_of_bonding": 3, "is_polar": false, "nearest_neighbours_Å": {"Mg–Pt": 2.72, "Mn–Pt": 2.72}, "neighbours": {"Mg": "8 Pt at 2.72 Å, 2 Mg at 2.91 Å and 2 Mn at 2.92 Å [cuboctahedron]", "Mn": "8 Pt at 2.72 Å, 2 Mn at 2.91 Å and 2 Mg at 2.92 Å [cuboctahedron]", "Pt": "4 Mg at 2.72 Å, 4 Mn at 2.72 Å and 4 Pt (2 at 2.91 and 2 at 2.92 Å) [cuboctahedron]"}, "lowest_mixture_of_other_formulas": [{"formula": "MgPt", "space_group": "P4/mmm", "share_of_atoms": 0.5, "formation_energy_eV_per_atom": -0.912, "structure_is_by_analogy": true}, {"formula": "MnPt", "space_group": "P4/mmm", "share_of_atoms": 0.5, "formation_energy_eV_per_atom": -0.76, "structure_is_from": "the Materials Project"}], "energy_above_that_mixture_meV_per_atom": 20}, "structure": {"cell": {"a": 5.848, "b": 7.092, "c": 2.914}, "sites": [["Mg", "2a", 0, 0, 0], ["Mn", "2b", 0.5, 0, 0], ["Pt", "4f", 0.25, 0.25, 0.5]], "relaxed_in": "r²SCAN", "before_relaxation": {"source": "a calculated one from the Alexandria database", "space_group": "Cmmm", "cell": {"a": 5.901, "b": 6.955, "c": 2.991}, "sites": [["Mg", "2a", 0, 0, 0], ["Mn", "2b", 0.5, 0, 0], ["Pt", "4f", 0.25, 0.25, 0.5]]}}, "notes_on_the_results": {"notes": ["Another structure of this formula, one from the Materials Project in space group Fm-3m, lies 55 meV per atom above the crystal.", "Its electrons could fill whole bands, but these overlap the next by at least 1.97 eV."]}, "run_times": {"relaxation_and_ground_state": ["The learned potential PET-OMat, first guess at the structure, which DFT may not use (4 atoms): 12 s on 4 vCPUs (AMD EPYC).", "Our DFT code, r²SCAN single point, 9 runs (spin-polarised): from 8 s (4 atoms, 144 k-points) to 23 s (8 atoms, 252 k-points, light settings) on 4 vCPUs (Intel Xeon), summing to 2.5 min.", "Our DFT code, r²SCAN single point, 4 runs (spin-polarised): from 17 s (8 atoms, 810 k-points) to 25 s (16 atoms, 144 k-points, light settings) on 16 vCPUs (Intel Xeon), summing to 85 s.", "Our DFT code, r²SCAN relaxation, 5 runs (spin-polarised): from 11 s (4 atoms, 640 k-points, 5 steps) to 53 s (4 atoms, 3,388 k-points, 6 steps) on 16 vCPUs (Intel Xeon), summing to 2.3 min.", "Our DFT code, r²SCAN single point with band energies (8 atoms, 810 k-points, bands at 301 k-points, spin-polarised): 25 s on 16 vCPUs (Intel Xeon).", "Our DFT code, r²SCAN single point with density of states (8 atoms, 245 k-points, 1,960-point k-mesh for the density of states, spin-polarised): 20 s on 16 vCPUs (Intel Xeon).", "Our DFT code, r²SCAN+SOC single point with density of states (8 atoms, 245 k-points, 1,960-point k-mesh for the density of states): 84 s on 16 vCPUs (Intel Xeon).", "Together these used 1.7 vCPU-hours."]}}